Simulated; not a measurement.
{"formula": "Pd4Ag3Ga", "space_group": "I4/mmm", "property": "orbital make-up of the electronic states", "method": {"name": "r²SCAN, with Löwdin's projections of the states", "program": "our DFT code", "known_error": "In our tests on 61 crystals, our DFT code and VASP agreed within 0.05 eV on a centre and 1 point on a share nine times in ten, but another choice of orbitals often changes a share by 10 to 60% of itself, and typically moves a centre by 0.1 eV, or by 0.3 for an early metal's d and 0.7 for a metal's p."}, "notes": ["Our DFT code projects the states on free atoms' orbitals, made orthogonal by Löwdin's method, and our own script averages over energy, so counts and shares are approximate.", "A shell's centre is the mean energy of the middle 80% of its filled states, over all its element's atoms, and its marks are the means around their 10% and 90% points. Its count includes its share of the bonds, so a formally empty shell has one too.", "Energies are from the Fermi level, and states are counted down to −12 eV, or −17 for Ga 4s and Ga 4p. A shell may have gaps between its marks, so its centre is a mean and needn't be a level. Weight in a distant band can pull a mark far out, and the centre too.", "Densities of states are of both spins, and are converged to about 5%, except beside narrow peaks and in dips. Those at the Fermi level are averaged over about 0.1 eV, so beside a steep edge they take in its tail.", "The rest of the states lies in shells that aren't named, such as most elements' outer s, or in no orbital, as between the atoms. Most metals' empty p shells aren't projected on, so their neighbours' counts and shares take in part of that weight."], "values": {"filled_shells": {"Pd 4d": {"electrons_per_atom": 9.4, "centre_eV": -2.51, "lower_mark_eV": -4.9, "upper_mark_eV": -1.1}, "Ag 4d": {"electrons_per_atom": 9.8, "centre_eV": -4.45, "lower_mark_eV": -5.6, "upper_mark_eV": -2.2}, "Ga 4s": {"electrons_per_atom": 1.3, "centre_eV": -6.77, "lower_mark_eV": -8.5, "upper_mark_eV": -1.5}, "Ga 4p": {"electrons_per_atom": 2.1, "centre_eV": -3.92, "lower_mark_eV": -5.9, "upper_mark_eV": -1.0}}, "states_at_the_fermi_level_per_eV_per_atom": 0.22, "mean_states_per_eV_per_atom_in_ranges_from_the_fermi_level": {"−1.5 to 0 eV": 0.86, "−0.3 to 0 eV": 0.2, "0 to 0.3 eV": 0.23, "0 to 1.5 eV": 0.28}, "shares_at_the_fermi_level_percent": {"Pd 4d": 35, "Ga 4p": 18, "Ag 4d": 9, "Ga 4s": 4, "the rest": 34}, "states_at_the_fermi_level_per_eV_per_atom_of_its_element": {"Pd 4d": 0.16, "Ag 4d": 0.053, "Ga 4s": 0.079, "Ga 4p": 0.33}}, "structure": {"cell": {"a": 4.231, "c": 13.956}, "sites": [["Pd", "8g", 0, 0.5, 0.1172], ["Ag", "2a", 0, 0, 0], ["Ag", "4e", 0, 0, 0.2495], ["Ga", "2b", 0, 0, 0.5]], "relaxed_in": "r²SCAN", "starting_structure": "a calculated one from the Alexandria database"}, "ground_state": {"method": "r²SCAN", "program": "our DFT code", "energy_above_hull_meV_per_atom": 31, "magnetic_order": "none"}, "notes_on_the_results": {"notes": ["Within 1.5 eV of the Fermi level the density of states, per eV and atom and averaged over about 0.1 eV, is highest (1.81) at the lower end of that range. Within 1.5 eV of the Fermi level it is lowest (0.18) at −0.40 eV."]}, "run_times": {"this_property": ["Our DFT code, r²SCAN single point with density of states (8 atoms, 9×9×9 k-mesh, 16×16×16 k-mesh for the density of states): 27 s on 16 vCPUs (AMD EPYC)."]}}